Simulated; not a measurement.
{"formula": "Cs3NaPb2F9", "space_group": "P-3m1", "property": "optical response and colour of a metal", "method": {"name": "r²SCAN", "program": "dft", "known_error": "In our tests on 21 metals, its reflectance near 633 nm missed the measured one by 4 percentage points in the median, but by 19 to 28 in copper, TiN and AuAl₂, and in an earlier test by 38 in VN."}, "notes": ["The spectrum is that of independent particles, without local fields or spin–orbit coupling. The free electrons' damping isn't calculated, but taken as 0.1 eV. The transitions between bands are smeared by 0.1 eV, and their lifetimes, which would smooth peaks and dips, are left out.", "A reflectance is a flat surface's at normal incidence, and the colour is that of its mirror reflection in daylight. They and ε are means over polarisations. The film is free-standing and has that mean ε, and the sunlight is AM1.5G. The sphere is far smaller than the wavelength, and a value for a range is a mean over photon energy. The dip is the lowest clear local minimum from 390 to 750 nm, and its place is only rough.", "The lowest plasmon is taken as the first energy at which ε₁ rises through zero with an ε₂ under 2, or under 5 if that zero is sharp. The strongest peak of energy loss can lie far higher."], "caution": "The crystal's structure or ground state is in some doubt; see the notes after the results.", "structure": {"cell": {"a": 6.552, "c": 8.079}, "sites": [["Cs", "1a", 0, 0, 0], ["Cs", "2d", "1/3", "2/3", 0.3451], ["Na", "1b", 0, 0, 0.5], ["Pb", "2d", "1/3", "2/3", 0.8228], ["F", "3e", 0.5, 0, 0], ["F", "6i", 0.1684, 0.8316, 0.6637]], "relaxed_in": "r²SCAN", "starting_structure": "a calculated one from the Alexandria database"}, "values": {"unscreened_plasma_energy_of_free_electrons_eV": 1.21, "least_unscreened_plasma_energy_over_polarisations_eV": 0.29, "polarisation_of_plasmon_and_onset": "across c", "lowest_plasmon_eV": 0.8, "interband_onset_eV": 3.74, "width_of_clear_window_above_plasmon_eV": 2.94, "reflectance_percent": {"450 nm": 6, "550 nm": 4, "633 nm": 7, "650 nm": 8}, "permittivity_at_633_nm": {"ε1": 1.6, "ε2": 0.42}, "dip_in_reflectance": {"wavelength_nm": 550, "reflectance_percent": 4}, "interband_ε2": {"0.5 eV": 0.0, "0.75 eV": 0.24, "1 eV": 1.8, "1.25 eV": 1.9, "1.5 eV": 1.7, "2 eV": 0.35, "3 eV": 0.6, "5 eV": 0.32}, "colour_CIELAB": {"L*": 25, "a*": 11, "b*": -8, "C*": 14}, "sunlight_absorbed_by_an_opaque_piece_percent": 89, "daylight_through_a_10_nm_film_percent": 98, "width_of_hyperbolic_range_eV": 0.42, "absorption_of_a_small_sphere_in_water_um2_per_um3": {"400 to 700 nm": 2.6, "700 to 1350 nm": 5.5}, "mean_interband_ε2_from_800_to_2500_nm": 1.2}, "ground_state": {"method": "r²SCAN", "program": "dft", "energy_above_hull_meV_per_atom": 27, "magnetic_order": "none"}, "notes_on_the_results": {"notes": ["The free electrons' plasma energy is 1.21 eV (1.5 across c and 0.3 along c). The plasmon is given for light polarised across c, where the crystal conducts best. With the transitions between bands, the lowest plasmon lies at 0.80 eV, where that polarisation's ε₁ rises through zero and ε₂, with the free electrons' part, is 0.72. By axis, the lowest plasmons are: 0.80 eV across c and 1.85 eV along c.", "Up to 8 eV, the mean ε₂ of the transitions between bands has local peaks of 2.0 at 1.2 eV, 0.59 at 3.0 eV, 1.5 at 4.0 eV and 2.3 at 5.9 eV. For light polarised across c, the ε₂ of the transitions between bands first reaches 1 at 3.74 eV. It stays under 1 from the plasmon up to 3.74 eV, which is a clear window of 2.94 eV.", "At 633 nm, depending on the polarisation, it reflects 4% across c and 11% along c, a contrast of 7 points.", "Between 0.5 and 5 eV, a small sphere of it in water absorbs with its most prominent peak at 0.57 eV, where its cross-section for each volume is 35 μm² per μm³ and ε is −3.3 + 1.1i for the polarisation that absorbs most. The sphere's plasmon needs ε₁ near −3.5 and a small ε₂.", "From 0.3 eV, the lowest energy that is looked at, to 0.72 eV the crystal is hyperbolic: ε₁ is negative for one polarisation and positive for another, and in both larger in size than ε₂. The loss matters least at 0.48 eV, where ε is −5.9 + 1.9i across c and 4.9 + 0.07i along c. Its upper end is set by the negative ε₁, and just beyond it ε is −0.67 + 0.68i across c.", "The remaining notes are on the crystal's structure and ground state.", "The ground state's Fermi level lies about 0.4 eV below a gap of about 4.3 eV, with 1 hole between them for every 15 atoms.", "In our runs, under 1% of the halogen-rich crystals that began from a measured structure were metals without moments. So the real crystal may distort, split its valences or take moments, and have a gap, though HSE06 seldom opened one in such a metal's own structure."]}, "run_times": {"this_property": ["r²SCAN single point with independent-particle optics (15 atoms, 288 k-points, 151 bands, k·p interpolation between the k-points): 90 s on 4 vCPUs (Intel Xeon)."]}}